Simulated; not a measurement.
{"title": "HF splitting its H–F bond over HfF₅ and O, with H₂O as the proton's relay, on fluorinated monoclinic HfO₂(-111), with 18.3 F per nm²", "sort": "a cation's further halogenation", "process": "chemical etching, by neutral molecules or atoms in a vacuum, with no ions, light or solvent", "equation": "*HfF₅ + *O + HF(g) + H₂O(g) → *HfF₅–F + *O–H + H₂O(g)", "notation": "A star marks an atom that is bound to the rest of the solid, a dot a dangling bond, and (g) one molecule or atom in the gas. A cation is written with every halogen that touches it, shared ones included, and without its other anions, so that isn't its valence.", "surface": "fluorinated monoclinic HfO₂(-111), with 18.3 F per nm².", "molecules": ["HF, hydrogen fluoride", "H₂O, water"], "series": [{"series": "A molecule parts over two of the surface's atoms (the etchant: HF; the surface: fluorinated monoclinic HfO₂(-111), with 18.3 F per nm²; the site: 1; the cation's halogens: F₅; the atoms to which its halves are drawn: Hf and O)", "what_changes": "the proton's relay", "here": "H₂O"}, {"series": "A molecule parts over two of the surface's atoms (the etchant: HF; the proton's relay: H₂O; the cation's halogens: F₅; the atoms to which its halves are drawn: a cation and O)", "what_changes": "the surface and its site", "here": "fluorinated monoclinic HfO₂(-111), with 18.3 F per nm²; site 1, Hf and O"}], "method": {"slab": "The slab was cut from the bulk crystal, with 3 trilayers, of which the lowest is held. Some of the top layer's O were each exchanged for two F, at places that were sought with the learned potential PET-MAD and ranked in r²SCAN+rVV10. That layer is an oxyfluoride, with about a quarter of the F below the surface. Its back has the same ending, which is held too. For this record DFT relaxed all but the 48 held atoms of the slab's 132 (Hf₃₆O₄₈F₄₈), in a periodic cell of 11.87 by 12.09 Å at 114° (1.31 nm²) that is 27.5 Å high.", "dft": "Plane-wave PAW DFT, with a cutoff of 570 eV (around which the plane waves fade out), the Γ point alone, Gaussian smearing of 0.01 eV and a dipole correction. Each gas is one molecule in a box, at the same cutoff. Structures were converged on r²SCAN+rVV10's own forces, to 0.03 eV/Å unless a doubt says otherwise, by our optimiser, in which a learned potential only chooses the next point. Each energy is then a single point with a search for lower electronic states, magnetic ones included. The values in HSE06-D3(BJ), rev-vdW-DF2, RPBE and ωB97M-V are such single points on r²SCAN+rVV10's structures, and not those methods' own minima or saddles. RPBE has no dispersion term, so can put a state that dispersion binds, as it does a large adsorbed molecule, far too high.", "search": "Paths were searched with the potential PET-MAD (PET-MAD-S 1.6, learned from r²SCAN without spin), with D3(BJ) added. From 3 choices of reacting atoms it relaxed 179 poses with the bonds half made, tried to climb from 28 of them to saddles, and drove the bonds from 16 other starts, and found 14 paths, repeats included. 3 of the lowest paths were then tried in DFT. The record gives one that runs downhill from the gas if there is one, and otherwise the lowest, preferring those without side reactions. Each saddle has a negative curvature in DFT, and was followed down on both sides. A lower path, or another reaction altogether, may exist. Any barrier between the gas and the path's start wasn't searched for in DFT. Beside those counts, a second search from 38 new starts, with another learned potential, offered DFT no further path. The lowest product was also sought by a second search, from new starts.", "zero_point_terms": "They are harmonic, from the vibrations of 9 atoms at and around the reacting bonds, with all the others held.", "warnings": "The optimiser's points go through the program's interface for dynamics, which can warn of a trajectory's energy whenever the search jumps to an unrelated structure. A real change of electronic state at a given structure shows against its single point, and is then listed as a doubt."}, "known_errors": ["This sort of step hasn't been checked against measurements. Where 17 saddles from the same search were set against experiments, mostly for small molecules on silicon and metals, r²SCAN+rVV10's energy from the gas was off by 0.38 eV on average (70% of their mean size), and too low in 16.", "In a random 44 steps with a whole barrier, a harder search from another seed moved that by a mean 0.04 eV (3%), and lowered no highest saddle by over 0.05 eV, but in two it found only a barrier 0.3 or 0.5 eV (5 or 48%) higher. Of eight with a partial or stray path, it lowered one by 1.05 eV (75% of those barriers' mean). Of 11 with no barrier, it gave a saddle in one. ", "Energies are electronic ones, extrapolated to no smearing, with no zero-point, thermal or entropy terms and no spin–orbit coupling. They hold for this slab and coverage, and the slab's size wasn't varied for this case."], "doubts": ["Some of these results are doubtful; see the notes after them."], "reacting_bonds": {"mechanism_searched": "The molecule's F goes to Hf. Its H goes to O. The proton goes by way of H₂O, which takes it and gives up one of its own.", "site_and_mechanism": "over two bonded atoms", "bonds_to_form": ["Hf112–F133", "O135–H134", "O109–H136"], "bonds_to_break": ["F133–H134", "O135–H136"], "bonds_free_to_break_or_stay": ["Hf112–O109"]}, "outcome": "One saddle was found on the path. The step's largest rise is from the path's start to the products apart. The reacting atom loses a halogen on the way, so the path doesn't end in the named product.", "values": [{"quantity": "barrier, for a later part of the step, on a path to another product", "definition": "The energy of the saddle less that of the path's start.", "eV": {"r²SCAN+rVV10": 1.24, "HSE06-D3(BJ)": 1.39, "rev-vdW-DF2": 1.34, "RPBE": 1.58, "ωB97M-V": 1.22}, "agreement": "The slab's 4 methods with dispersion span 0.17 eV, or 14% of r²SCAN+rVV10's value.", "zero_point_term_to_add_eV": {"r²SCAN+rVV10": -0.05}}, {"quantity": "saddle's energy from the gas, for a later part of the step, on a path to another product", "definition": "The energy of the saddle less that of the reactants apart. It's negative where the saddle lies below the gas's level.", "eV": {"r²SCAN+rVV10": -0.8, "HSE06-D3(BJ)": -0.48, "rev-vdW-DF2": -0.43, "RPBE": 0.68, "ωB97M-V": -0.71}, "agreement": "The slab's 4 methods with dispersion agree on the sign, and span 0.37 eV, or 46% of r²SCAN+rVV10's value. RPBE, without dispersion, has the opposite sign to r²SCAN+rVV10.", "zero_point_term_to_add_eV": {"r²SCAN+rVV10": 0.19}}, {"quantity": "reverse barrier, for a part of the step, with further reactions", "definition": "The energy of the saddle less that of the path's end. It isn't that of the equation as written, since other bonds have changed too (in the path's end, Hf112–F122 parted).", "eV": {"r²SCAN+rVV10": 0.03, "HSE06-D3(BJ)": 0.01, "rev-vdW-DF2": -0.04, "RPBE": -0.16, "ωB97M-V": 0.06}, "agreement": "The slab's 4 methods with dispersion disagree on the sign, and span 0.10 eV.", "zero_point_term_to_add_eV": {"r²SCAN+rVV10": -0.05}}, {"quantity": "largest rise, with further reactions", "definition": "Each method's own largest rise from one state to a later one, between the reactants and the products, among the states that it calculated. In r²SCAN+rVV10 it's from the path's start to the products apart. It isn't that of the equation as written, since other bonds have changed too (in the surface after the step, Hf112–F122 parted).", "eV": {"r²SCAN+rVV10": 2.11, "HSE06-D3(BJ)": 2.14, "rev-vdW-DF2": 2.08, "RPBE": 1.77, "ωB97M-V": 2.05}, "agreement": "The slab's 4 methods with dispersion span 0.09 eV, or 4% of r²SCAN+rVV10's value.", "zero_point_term_to_add_eV": {"r²SCAN+rVV10": -0.11}}, {"quantity": "adsorption energy", "definition": "The energy of the adsorbed complex less that of the reactants apart. It's negative where the gas binds, before it reacts. Only places near the reacting sites were searched.", "eV": {"r²SCAN+rVV10": -1.86, "HSE06-D3(BJ)": -1.78, "rev-vdW-DF2": -1.59, "RPBE": -0.71, "ωB97M-V": -1.77}, "agreement": "The slab's 4 methods with dispersion agree on the sign, and span 0.27 eV, or 15% of r²SCAN+rVV10's value. RPBE, without dispersion, has the same sign as r²SCAN+rVV10.", "zero_point_term_to_add_eV": {"r²SCAN+rVV10": 0.22}}, {"quantity": "reaction energy, with further reactions", "definition": "The energy of the products apart less that of the reactants apart. It's negative where the step releases energy. The surface after was relaxed from this path's end, and may not be in its lowest form. It isn't that of the equation as written, since other bonds have changed too (in the surface after the step, Hf112–F122 parted).", "eV": {"r²SCAN+rVV10": 0.06, "HSE06-D3(BJ)": 0.27, "rev-vdW-DF2": 0.3, "RPBE": 0.87, "ωB97M-V": 0.13}, "agreement": "The slab's 4 methods with dispersion agree on the sign, and span 0.24 eV. RPBE, without dispersion, has the same sign as r²SCAN+rVV10.", "zero_point_term_to_add_eV": {"r²SCAN+rVV10": 0.12}}, {"quantity": "reaction energy before anything leaves, with further reactions", "definition": "The energy of the path's end less that of the reactants apart. It isn't that of the equation as written, since other bonds have changed too (in the path's end, Hf112–F122 parted).", "eV": {"r²SCAN+rVV10": -0.83, "HSE06-D3(BJ)": -0.49, "rev-vdW-DF2": -0.4, "RPBE": 0.85, "ωB97M-V": -0.77}, "agreement": "The slab's 4 methods with dispersion agree on the sign, and span 0.43 eV, or 52% of r²SCAN+rVV10's value. RPBE, without dispersion, has the opposite sign to r²SCAN+rVV10.", "zero_point_term_to_add_eV": {"r²SCAN+rVV10": 0.24}}, {"quantity": "desorption energy of what leaves, with further reactions", "definition": "The energy of the products apart less that of the path's end. It includes the surface's relaxation afterwards, and no barrier to it was searched for. It isn't that of the equation as written, since other bonds have changed too (in the surface after the step, Hf112–F122 parted; in the path's end, Hf112–F122 parted).", "eV": {"r²SCAN+rVV10": 0.9, "HSE06-D3(BJ)": 0.76, "rev-vdW-DF2": 0.7, "RPBE": 0.03, "ωB97M-V": 0.9}, "agreement": "The slab's 4 methods with dispersion agree on the sign, and span 0.20 eV, or 22% of r²SCAN+rVV10's value.", "zero_point_term_to_add_eV": {"r²SCAN+rVV10": -0.11}}], "notes": ["A separate search over sites and conformers found no product of this equation alone that lies more than 0.05 eV below this path's.", "No rate is given, since the barrier or the vibrations that were calculated don't support one."], "states": {"about": "All of these are r²SCAN+rVV10's, unless a key names another method. An atom's number is its place in the cell, and a bonded neighbour is any atom within about 1.3 times the sum of the covalent radii, which at a saddle can be a mere contact. Energies count from the surface before the step, with any arriving gas far away. An imaginary wavenumber is from DFT's curvature along a direction that the optimiser's model gave, so its size is a lower limit. Stiff vibrations are the harmonic ones above 1300 cm⁻¹, of the atoms around the reacting bonds alone. A slab's gap and edges are those of the whole thin slab at its k-points, surface states and underside included, so they aren't the material's own. Where a molecule has no bound empty level, its LUMO is a state of its box. The dipole is the whole cell's, and is positive where its positive end is on top.", "in_order": [{"state": "the surface before the step", "is": "a minimum", "lengths_Å": {"Hf112–O109": 2.02}, "bonded_neighbours_Å": {"O109": "Hf104 1.96, Hf112 2.02, Hf107 2.14", "Hf112": "F131 1.89, F102 2.18, F119 2.21, F122 2.32, F116 2.42, O109 2.02, O89 2.15, O86 2.17"}, "bader_charges_e": {"O109": -1.3, "Hf112": 2.82}, "gap_eV": {"r²SCAN+rVV10": 5.26, "HSE06-D3(BJ)": 6.45}, "band_edges_from_the_vacuum_eV": {"r²SCAN+rVV10": {"highest_filled": -9.73, "lowest_empty": -4.48}, "HSE06-D3(BJ)": {"highest_filled": -10.62, "lowest_empty": -4.17}}, "dipole_e_Å": 0.02}, {"state": "the first arriving gas", "is": "a molecule of HF", "lengths_Å": {"F133–H134": 0.92}, "stiff_vibrations_per_cm": [4095], "bonded_neighbours_Å": {"F133": "H134 0.92", "H134": "F133 0.92"}, "bader_charges_e": {"F133": -0.72, "H134": 0.72}, "homo_lumo_gap_eV": {"r²SCAN+rVV10": 9.73, "HSE06-D3(BJ)": 10.74}}, {"state": "the second arriving gas", "is": "a molecule of H₂O", "lengths_Å": {"O135–H136": 0.96}, "stiff_vibrations_per_cm": [1643, 3811, 3912], "bonded_neighbours_Å": {"O135": "H136 0.96, H137 0.96", "H136": "O135 0.96"}, "bader_charges_e": {"O135": -1.14, "H136": 0.57}, "homo_lumo_gap_eV": {"r²SCAN+rVV10": 7.22, "HSE06-D3(BJ)": 7.97}}, {"state": "the adsorbed complex", "is": "a minimum off the path, the lowest that was found with the gas whole, which may lie at another site", "energy_eV": -1.86, "lengths_Å": {"O135–H134": 2.91, "F133–H134": 0.95, "O135–H136": 0.99, "O135–Hf104": 2.21, "H134–F130": 1.53}, "stiff_vibrations_per_cm": [1638, 3213, 3459, 3550], "bonded_neighbours_Å": {"Hf104": "O109 1.96, O83 2.08, O135 2.21, O91 2.29, F125 2.04, F117 2.07, F94 2.12, F101 2.42", "F130": "Hf113 1.95", "F133": "H134 0.95", "H134": "F133 0.95", "O135": "H137 0.98, H136 0.99, Hf104 2.21", "H136": "O135 0.99"}, "bader_charges_e": {"Hf104": 2.81, "F130": -0.72, "F133": -0.76, "H134": 0.76, "O135": -1.28, "H136": 0.68, "sum over the atoms from the gas": 0.07}, "gap_eV": {"r²SCAN+rVV10": 5.21, "HSE06-D3(BJ)": 6.41}, "dipole_e_Å": 0.08, "other_bonds_since_the_reactants": "Hf104–O135 formed, and Hf107–F124 parted"}, {"state": "the path's start", "is": "a minimum", "energy_eV": -2.04, "lengths_Å": {"Hf112–F133": 1.99, "O135–H134": 1.02, "O109–H136": 2.93, "F133–H134": 1.44, "O135–H136": 1.0, "Hf112–O109": 2.03}, "stiff_vibrations_per_cm": [1346, 1725, 1735, 2721, 3037, 3170], "bonded_neighbours_Å": {"O109": "Hf104 1.99, Hf112 2.03, Hf107 2.07", "Hf112": "F133 1.99, F119 2.19, F131 2.19, F102 2.27, F116 2.29, O109 2.03, O86 2.09, O89 2.24", "F133": "Hf112 1.99", "H134": "O135 1.02", "O135": "H137 1.00, H136 1.00, H134 1.02", "H136": "O135 1.00"}, "bader_charges_e": {"O109": -1.3, "Hf112": 2.85, "F133": -0.72, "H134": 0.69, "O135": -1.22, "H136": 0.68, "sum over the atoms from the gas": 0.12}, "gap_eV": {"r²SCAN+rVV10": 5.11, "HSE06-D3(BJ)": 6.3}, "dipole_e_Å": 0.52, "other_bonds_since_the_reactants": "Hf98–F122, Hf103–F129 and Hf108–F131 formed, and O81–Hf108, O90–Hf108, F96–Hf108, Hf106–F125, Hf107–F124 and Hf112–F122 parted"}, {"state": "the saddle", "is": "a saddle", "energy_eV": -0.8, "lengths_Å": {"Hf112–F133": 1.91, "O135–H134": 0.96, "O109–H136": 1.04, "F133–H134": 3.3, "O135–H136": 1.53, "Hf112–O109": 2.14}, "angles_deg": {"H134–F133–Hf112": 113, "O109–Hf112–F133": 75, "F133–H134–O135": 66, "H136–O135–H134": 125, "O135–H136–O109": 148, "Hf112–O109–H136": 104}, "imaginary_wavenumber_per_cm": 58, "stiff_vibrations_per_cm": [1583, 2541, 3746, 3864], "bonded_neighbours_Å": {"O109": "H136 1.04, Hf104 2.10, Hf112 2.14, Hf107 2.23", "Hf112": "F133 1.91, F131 2.15, F119 2.22, F102 2.22, F116 2.26, O86 2.10, O109 2.14, O89 2.25", "F133": "Hf112 1.91", "H134": "O135 0.96", "O135": "H134 0.96, H137 0.97", "H136": "O109 1.04"}, "bader_charges_e": {"O109": -1.34, "Hf112": 2.83, "F133": -0.69, "H134": 0.63, "O135": -1.19, "H136": 0.67}, "gap_eV": {"r²SCAN+rVV10": 5.05, "HSE06-D3(BJ)": 6.25}, "dipole_e_Å": 0.69, "other_bonds_since_the_reactants": "Hf98–F122, Hf103–F129 and Hf108–F131 formed, and O81–Hf108, O90–Hf108, Hf107–F124 and Hf112–F122 parted"}, {"state": "the path's end", "is": "a minimum", "energy_eV": -0.83, "lengths_Å": {"Hf112–F133": 1.93, "O135–H134": 0.97, "O109–H136": 0.99, "F133–H134": 4.01, "O135–H136": 1.86, "Hf112–O109": 2.14}, "stiff_vibrations_per_cm": [1580, 3284, 3675, 3801], "bonded_neighbours_Å": {"O109": "H136 0.99, Hf104 2.11, Hf112 2.14, Hf107 2.24", "Hf112": "F133 1.93, F131 2.14, F102 2.20, F119 2.22, F116 2.24, O86 2.08, O109 2.14, O89 2.25", "F133": "Hf112 1.93", "H134": "O135 0.97", "O135": "H134 0.97, H137 0.97, Hf104 2.48", "H136": "O109 0.99"}, "bader_charges_e": {"O109": -1.32, "Hf112": 2.83, "F133": -0.69, "H134": 0.64, "O135": -1.22, "H136": 0.67}, "gap_eV": {"r²SCAN+rVV10": 5.0, "HSE06-D3(BJ)": 6.21}, "dipole_e_Å": 0.57, "other_bonds_since_the_reactants": "Hf98–F122, Hf103–F129, Hf104–O135 and Hf108–F131 formed, and O81–Hf108, O90–Hf108, F96–Hf108, Hf107–F124 and Hf112–F122 parted"}, {"state": "the surface after the step", "is": "a minimum", "lengths_Å": {"Hf112–F133": 1.92, "O109–H136": 0.98, "Hf112–O109": 2.15}, "stiff_vibrations_per_cm": [3480], "bonded_neighbours_Å": {"O109": "H136 0.98, Hf104 2.12, Hf112 2.15, Hf107 2.24", "Hf112": "F133 1.92, F131 2.19, F119 2.19, F102 2.20, F116 2.25, O86 2.11, O109 2.15, O89 2.24", "F133": "Hf112 1.92", "H136": "O109 0.98"}, "bader_charges_e": {"O109": -1.31, "Hf112": 2.83, "F133": -0.68, "H136": 0.67}, "gap_eV": {"r²SCAN+rVV10": 5.11, "HSE06-D3(BJ)": 6.3}, "band_edges_from_the_vacuum_eV": {"r²SCAN+rVV10": {"highest_filled": -9.53, "lowest_empty": -4.41}, "HSE06-D3(BJ)": {"highest_filled": -10.4, "lowest_empty": -4.09}}, "dipole_e_Å": 0.13, "other_bonds_since_the_reactants": "Hf98–F122, Hf103–F129 and Hf108–F131 formed, and O81–Hf108, O90–Hf108, Hf106–F125 and Hf112–F122 parted"}, {"state": "the leaving gas", "is": "a molecule of H₂O", "lengths_Å": {"O135–H134": 0.96}, "stiff_vibrations_per_cm": [1642, 3811, 3914], "bonded_neighbours_Å": {"H134": "O135 0.96", "O135": "H137 0.96, H134 0.96"}, "bader_charges_e": {"H134": 0.57, "O135": -1.14}, "homo_lumo_gap_eV": {"r²SCAN+rVV10": 7.22, "HSE06-D3(BJ)": 7.97}}]}, "structures": {"about": "Positions in Å of the reacting groups and the atoms that hold them, with the vacuum along +z. The minima and saddles are r²SCAN+rVV10's. The slab is periodic in its plane, so two bonded atoms may be printed a cell apart.", "the path's start": "Hf104 9.94 -0.37 14.62; Hf107 7.61 2.04 14.54; O109 9.59 1.57 14.90; Hf112 10.63 3.31 15.05; F133 10.15 3.11 16.97; H134 9.68 1.95 17.68; O135 9.29 1.05 17.98; H136 9.90 0.37 17.56; H137 8.43 0.99 17.47", "the saddle": "Hf104 10.06 -0.45 14.56; Hf107 7.55 2.05 14.57; O109 9.63 1.51 15.16; Hf112 10.68 3.37 15.08; F133 10.16 3.17 16.91; H134 10.13 0.04 17.93; O135 9.46 0.23 17.27; H136 9.59 1.30 16.17; H137 8.59 0.35 17.68", "the path's end": "Hf104 10.08 -0.46 14.64; Hf107 7.55 2.06 14.56; O109 9.65 1.54 15.13; Hf112 10.71 3.41 15.05; F133 10.15 3.14 16.87; H134 9.82 -0.80 17.57; O135 9.42 -0.12 17.01; H136 9.63 1.50 16.12; H137 8.48 -0.02 17.23"}, "notes_on_the_results": {"doubts": ["At the path's start F133–H134 parted already. No saddle was located for that, and one may lie higher.", "By the path's start, Hf103–F129 formed too. The equation doesn't show that, and the energies include it.", "By the path's end, Hf112–F122 parted too. The equation doesn't show that, and the energies include it.", "One of the potential's lowest adsorbed complexes reacted as DFT relaxed it, by this step or another, so there may be a way with no barrier.", "By the path's start F129 and F131 have already moved by over 1 Å, with Hf103–F129 and Hf108–F131 formed, and O90–Hf108 and Hf106–F125 parted. No saddle was located for that, and one may lie higher.", "At the saddle none of the step's own bonds is clearly forming or breaking: each is either well beyond a bond's length or little changed by the unstable mode, in which H134 moves most. So it's either a very loose saddle or that of another motion on the way, such as a group's turning. Values that rest on it are this path's, and a better path may lie lower."]}, "run_times": ["search for the step's paths with the learned potential PET-MAD and D3(BJ) (137 atoms): 9,629 s on 16 vCPUs (AMD EPYC).", "starts for a second search with the learned potential PET-MAD and D3(BJ) (137 atoms): 516 s on 8 vCPUs (AMD EPYC).", "searches for saddles and their ends with a learned potential, and not DFT (137 atoms): 253 s on one shared H100.", "r²SCAN+rVV10 relaxation, with the learned potential PET-MAD choosing the steps, 9 runs (132 to 137 atoms): 46 to 269 s each on 16 vCPUs (AMD EPYC, Intel Xeon).", "r²SCAN+rVV10 single point, with a search for lower electronic states, 12 runs (132 to 137 atoms): 107 to 279 s each on 16 vCPUs (AMD EPYC).", "r²SCAN+rVV10 relaxation of a molecule in the DFT code, with the learned potential PET-MAD choosing the steps, 3 runs (2 to 3 atoms): 11 to 29 s each on 8 vCPUs (AMD EPYC).", "r²SCAN+rVV10 single point of a molecule in the DFT code, with a search for lower electronic states, 3 runs (2 to 3 atoms): 12 to 22 s each on 8 vCPUs (AMD EPYC).", "r²SCAN+rVV10 search for saddles and their ends in the DFT code, with the learned potential PET-MAD choosing the steps (137 atoms): 1,273 s on 16 vCPUs (AMD EPYC).", "search for the lowest product with the learned potential PET-MAD and D3(BJ), 2 runs (134 to 137 atoms): 398 to 801 s each on 16 vCPUs (AMD EPYC, Intel Xeon).", "first guesses at the step's saddles with the learned potential PET-MAD and D3(BJ) (134 atoms): 271 s on 16 vCPUs (Intel Xeon).", "relaxations with a learned potential, and not DFT (134 atoms): 62 s on one shared H100.", "checks of the proposed structures with the learned potential PET-MAD and D3(BJ) (134 atoms): 42 s on 8 vCPUs (AMD EPYC).", "rev-vdW-DF2 single point of a molecule in the DFT code, with a search for lower electronic states, 3 runs (2 to 3 atoms): 9 to 19 s each on 8 vCPUs (AMD EPYC).", "RPBE single point of a molecule in the DFT code, with a search for lower electronic states, 3 runs (2 to 3 atoms): 6 to 11 s each on 8 vCPUs (AMD EPYC).", "HSE06-D3(BJ) single point of a molecule in the DFT code, with a search for lower electronic states, 3 runs (2 to 3 atoms): 12 to 18 s each on 8 vCPUs (AMD EPYC).", "ωB97M-V single point of a molecule in the DFT code, with a search for lower electronic states, 3 runs (2 to 3 atoms): 30 to 54 s each on 8 vCPUs (AMD EPYC).", "rev-vdW-DF2 single point, with a search for lower electronic states, 2 runs (132 to 137 atoms): 54 to 121 s each on 16 vCPUs (AMD EPYC).", "RPBE single point, with a search for lower electronic states, 2 runs (132 to 137 atoms): 40 to 82 s each on 16 vCPUs (AMD EPYC).", "HSE06-D3(BJ) single point, with a search for lower electronic states (132 atoms): 24 s on one H100.", "ωB97M-V single point, with a search for lower electronic states, 2 runs (132 to 137 atoms): 52 to 63 s each on one H200.", "rev-vdW-DF2 single points on 4 structures in the DFT code, with a search for lower electronic states (137 atoms): 295 s on 16 vCPUs (AMD EPYC).", "RPBE single points on 4 structures in the DFT code, with a search for lower electronic states (137 atoms): 296 s on 16 vCPUs (AMD EPYC).", "HSE06-D3(BJ) single points on 4 structures in the DFT code, with a search for lower electronic states (137 atoms): 101 s on one H100.", "ωB97M-V single points on 4 structures in the DFT code, with a search for lower electronic states (137 atoms): 248 s on one H100.", "r²SCAN+rVV10 force constants by finite differences in the DFT code, 6 runs (132 to 137 atoms): 248 to 1,513 s each on 16 vCPUs (AMD EPYC, Intel Xeon).", "r²SCAN+rVV10 force constants by finite differences in the DFT code, 3 runs (2 to 3 atoms): 25 to 57 s each on 8 vCPUs (AMD EPYC).", "HSE06-D3(BJ) single point, with a search for lower electronic states (137 atoms): 24 s on one H200."]}